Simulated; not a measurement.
{"formula": "Ag2CdSiSe2S2", "space_group": "Fmm2", "property": "piezoelectric response", "method": {"name": "r²SCAN, from the Berry phases and stresses of strained cells, the Born charges and the vibrations at Γ, at 0 K", "program": "dft", "known_error": "In our tests of r²SCAN on three crystals like wurtzite, d₃₃ was 2 to 20% from the measured one, and a soft crystal's coefficients, or those whose electrons' and atoms' parts largely cancel, can be much further off."}, "notes": ["The coefficients are the independent ones of one domain, in Voigt's notation, with x along a and y in the plane of a and b. e is for a held strain, and d for a free crystal. Both change sign in the inverted crystal.", "The remaining notes are on the crystal's structure and ground state.", "r²SCAN puts Cu's and Ag's filled d levels too high, so such a compound's gap is typically 0.6 to 1.1 eV too narrow, and can close."], "structure": {"cell": {"a": 7.944, "b": 8.165, "c": 11.811}, "sites": [["Ag", "8b", 0.25, 0.25, 0], ["Cd", "4a", 0, 0, 0.2357], ["Si", "4a", 0, 0, 0.7329], ["Se", "8c", 0, 0.2212, 0.8516], ["S", "8d", 0.2168, 0, 0.6246]], "relaxed_in": "r²SCAN", "starting_structure": "a calculated one from the Open Quantum Materials Database"}, "values": {"largest_longitudinal_e_C_per_m2": 0.29, "largest_longitudinal_d_pC_per_N": 8.1, "largest_shear_d_pC_per_N": 16.2, "size_of_hydrostatic_d_pC_per_N": 0.1, "largest_longitudinal_g_mV_m_per_N": 90.7, "largest_thickness_coupling_k2_percent": 1.2, "largest_shear_thickness_coupling_k2_percent": 4.1, "largest_clamped_film_e31f_C_per_m2": 0.32, "largest_harvesting_figure_GPa": 1.2, "e_C_per_m2": {"e15": -0.27, "e24": 0.24, "e31": -0.2, "e32": 0.26, "e33": 0.03}, "d_pC_per_N": {"d15": -12.8, "d24": 16.2, "d31": -4.9, "d32": 4.8, "d33": 0.2}, "elastic_constants_GPa": {"C11": 81.6, "C12": 39.6, "C13": 49.0, "C22": 92.4, "C23": 52.1, "C33": 73.6, "C44": 15.0, "C55": 21.3, "C66": 10.1}}, "ground_state": {"method": "r²SCAN", "program": "dft", "energy_above_hull_meV_per_atom": 38, "magnetic_order": "none"}, "notes_on_the_results": {"notes": ["The longitudinal e is largest in size along (x, y, z) = (0.00, 0.81, 0.59), at +0.29 C/m². Of that, −0.62 comes from the electrons with the atoms held, and +0.91 from the atoms' shifts.", "A plate's most nearly longitudinal thickness vibration has a coupling k² of up to 1.2%, with the plate's normal along (x, y, z) = (0.00, 0.77, 0.63). Along it, the static permittivity with the cell held is 9.7, and the stiffness against stretching is 84 GPa. A shear thickness vibration's k² is up to 4.1%, with the normal along b. Its motion is along (x, y, z) = (0.00, 0.00, 1.00), with an e of 0.24 C/m² in size and a stiffness at zero field of 15.0 GPa. The static permittivity along that normal is 10.4.", "In a film that its substrate holds in the plane, the transverse coefficient e₃₁,f, which is the charge on its faces for a stretch in the plane, is up to 0.32 C/m² in size, with the film's normal along (x, y, z) = (0.82, 0.00, 0.57). With that normal, e₃₁,f is +0.32 C/m² for a stretch along (x, y, z) = (−0.57, 0.00, 0.82), against +0.30 for one across that. Of the +0.32, −0.71 comes from the electrons with the atoms held, and +1.03 from the atoms' shifts. The harvesting figure e₃₁,f²/ε is up to 1.2 GPa, with the normal along (x, y, z) = (0.82, 0.00, 0.57), where the film's relative permittivity is 9.7.", "In size, the largest longitudinal d is 8.1 pC/N, along (x, y, z) = (0.00, 0.81, 0.58). The largest voltage coefficient g of a plate with electrodes on its faces, which is d over the free crystal's permittivity, both along its normal, is 90.7 mV m/N, along (x, y, z) = (0.00, 0.80, 0.61). The largest shear coefficient of any cut is 16.2 pC/N in size, with the field along b, and the shear in a plane that contains the field. The hydrostatic coefficient, which is the polarisation that an equal pressure on all sides gives, is 0.1 pC/N in size. For a field along the polar axis, in whichever sense gives the larger result, the least of the three principal strain coefficients is −4.8 pC/N."]}, "run_times": {"this_property": ["r²SCAN DFPT Γ-point phonons, permittivity and Born charges with their ground state (8 atoms, 128 k-points, 432-point k-mesh for the density and further k-points of its own for the field's response): 88 s on 16 vCPUs (AMD EPYC).", "r²SCAN single point with Berry-phase polarisation, 7 runs (8 atoms, 6×6×6 k-mesh): 19 to 28 s each on 4 vCPUs (AMD EPYC), summing to 2.9 min.", "Together these used 35 vCPU-minutes."]}}